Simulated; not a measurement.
{"formula": "K3MgCl5", "space_group": "I4/mcm", "property": "effective masses", "method": {"name": "r²SCAN+rVV10 without spin–orbit coupling or phonons, as the bare bands' conductivity masses, averaged over each edge's carriers at 300 K", "program": "The DFT code and BoltzTraP2 26.3.1", "known_error": "We have no test on bands as narrow as its holes', whose masses depend strongly on the functional, and whose real carriers often hop as small polarons, while in our tests the electrons' masses of 12 semiconductors were 8% off HSE06's."}, "notes": ["A carrier's mass is the harmonic mean over directions.", "The distance to the next band is the least at one k-point, among the states within 0.1 eV of the edge.", "A density-of-states mass gives the effective density of states at 300 K, and can lie under the conductivity mass where a band isn't parabolic.", "Coordinates of k are in the reciprocal axes of the conventional cell.", "The remaining notes are on the crystal's structure and ground state.", "The gap of a halide in r²SCAN+rVV10 is typically 25 to 35% too narrow, by our tests."], "values": {"electron_mass_mₑ": 0.44, "electron_masses_by_direction_mₑ": {"in the ab plane": 0.44, "along c": 0.43}, "electron_density_of_states_mass_mₑ": 0.43, "effective_density_of_conduction_states_at_300_K_per_cm3": 7.1e+18, "conduction_bottom_at": "Γ", "distance_to_the_next_conduction_band_eV": 1.75, "hole_mass_mₑ": 4.3, "hole_masses_by_direction_mₑ": {"in the ab plane": 4.4, "along c": 4.0}, "hole_density_of_states_mass_mₑ": 3.4, "effective_density_of_valence_states_at_300_K_per_cm3": 1.6e+20, "valence_top_at": "zone-boundary point k = (0, 0, 1)", "distance_to_the_next_valence_band_eV": 0.06}, "structure": {"cell": {"a": 8.287, "c": 14.241}, "sites": [["K", "4a", 0, 0, 0.25], ["K", "8h", 0.1584, 0.6584, 0], ["Mg", "4b", 0, 0.5, 0.25], ["Cl", "4c", 0, 0, 0], ["Cl", "16l", 0.1538, 0.6538, 0.3514]], "relaxed_in": "r²SCAN+rVV10", "starting_structure": "a calculated one from the Alexandria database"}, "ground_state": {"method": "r²SCAN+rVV10", "program": "dft", "energy_above_hull_meV_per_atom": 39, "magnetic_order": "none"}, "run_times": {"this_property": ["r²SCAN+rVV10 single point with band energies, 5 runs (18 atoms, 3×3×3 k-mesh): from 5 s (bands at 18 k-points) to 52 s (bands at 320 k-points) on 16 vCPUs (Intel Xeon), summing to 2.0 min.", "r²SCAN+rVV10 single point with band energies (18 atoms, 3×3×3 k-mesh, bands at 3 k-points): 9 s on 4 vCPUs (AMD EPYC).", "BoltzTraP2, band interpolation and Boltzmann transport (18 atoms, 7 bands, 151 irreducible k-points): 6 s on 4 vCPUs (Intel Xeon).", "Together these used 33 vCPU-minutes."]}}